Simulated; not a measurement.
{"formula": "Ir5ZnGa4", "space_group": "P4/mmm", "property": "orbital make-up of the electronic states", "method": {"name": "r²SCAN, with Löwdin's projections of the states", "program": "our DFT code", "known_error": "In our tests on 61 crystals, our DFT code and VASP agreed within 0.05 eV on a centre and 1 point on a share nine times in ten, but another choice of orbitals often changes a share by 10 to 60% of itself, and typically moves a centre by 0.1 eV, or by 0.3 for an early metal's d and 0.7 for a metal's p."}, "notes": ["Our DFT code projects the states on free atoms' orbitals, made orthogonal by Löwdin's method, and our own script averages over energy, so counts and shares are approximate.", "A shell's centre is the mean energy of the middle 80% of its filled states, over all its element's atoms, and its marks are the means around their 10% and 90% points. Its count includes its share of the bonds, so a formally empty shell has one too.", "In our tests against measurement (in arXiv:1505.05245 and arXiv:2007.11150), r²SCAN put the d states of Zn and Cd 1.6 to 3.2 eV too high.", "Energies are from the Fermi level, and states are counted down to −12 eV, or −17 for Zn 3d, Ga 4s and Ga 4p. A shell may have gaps between its marks, so its centre is a mean and needn't be a level. Weight in a distant band can pull a mark far out, and the centre too.", "Densities of states are of both spins, and are converged to about 5%, except beside narrow peaks and in dips. Those at the Fermi level are averaged over about 0.1 eV, so beside a steep edge they take in its tail.", "The rest of the states lies in shells that aren't named, such as most elements' outer s, or in no orbital, as between the atoms. Most metals' empty p shells aren't projected on, so their neighbours' counts and shares take in part of that weight.", "These states are calculated without spin–orbit coupling, which would split Ir 5d."], "values": {"filled_shells": {"Ir 5d": {"electrons_per_atom": 8.2, "centre_eV": -3.4, "lower_mark_eV": -6.4, "upper_mark_eV": -1.4}, "Zn 3d": {"electrons_per_atom": 10.0, "centre_eV": -7.35, "lower_mark_eV": -7.8, "upper_mark_eV": -6.1}, "Ga 4s": {"electrons_per_atom": 1.0, "centre_eV": -8.63, "lower_mark_eV": -11.2, "upper_mark_eV": -4.9}, "Ga 4p": {"electrons_per_atom": 2.2, "centre_eV": -5.45, "lower_mark_eV": -9.7, "upper_mark_eV": -2.0}}, "states_at_the_fermi_level_per_eV_per_atom": 0.15, "mean_states_per_eV_per_atom_in_ranges_from_the_fermi_level": {"−1.5 to 0 eV": 0.37, "−0.3 to 0 eV": 0.17, "0 to 0.3 eV": 0.17, "0 to 1.5 eV": 0.42}, "shares_at_the_fermi_level_percent": {"Ir 5d": 65, "Ga 4p": 14, "Ga 4s": 8, "Zn 3d": 1, "the rest": 13}, "states_at_the_fermi_level_per_eV_per_atom_of_its_element": {"Ir 5d": 0.19, "Zn 3d": 0.011, "Ga 4s": 0.029, "Ga 4p": 0.051}}, "structure": {"cell": {"a": 3.02, "c": 15.078}, "sites": [["Ir", "1a", 0, 0, 0], ["Ir", "2g", 0, 0, 0.1996], ["Ir", "2g", 0, 0, 0.3979], ["Zn", "1d", 0.5, 0.5, 0.5], ["Ga", "2h", 0.5, 0.5, 0.1011], ["Ga", "2h", 0.5, 0.5, 0.3042]], "relaxed_in": "r²SCAN", "starting_structure": "a calculated one from the Alexandria database"}, "ground_state": {"method": "r²SCAN", "program": "our DFT code", "energy_above_hull_meV_per_atom": 13, "magnetic_order": "none"}, "notes_on_the_results": {"notes": ["Within 1.5 eV of the Fermi level the density of states, per eV and atom and averaged over about 0.1 eV, is highest (0.87) at the lower end of that range. Within 1.5 eV of the Fermi level it is lowest (0.15) at the Fermi level."]}, "run_times": {"this_property": ["Our DFT code, r²SCAN single point with density of states (10 atoms, 432 k-points, 2,420-point k-mesh for the density of states): 19 s on 16 vCPUs (AMD EPYC)."]}}